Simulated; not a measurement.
{"material": "amorphous Ge₅Se₈₅Te₁₀", "nominal_atomic_percent": {"Ge": 5.0, "Se": 85.0, "Te": 10.0}, "how_its_cells_were_made": "A learned potential (a NEP) cooled 6 melts of about 100 atoms (starting temperature 1200 K) at 0.7 K/ps, under 0.3 GPa, and another, PET-MAD, annealed them. VASP, in r²SCAN+rVV10 without spin, then relaxed each glass's atoms and volume at 0 K. The melts were cooled under a load, which was chosen to bring six trial glasses near their measured densities. So fast a quench leaves more disorder than a real glass has, and the composition may really crystallise or unmix.", "cell": "Number 2 of 6. One cell's values scatter about the glass's.", "atoms_in_the_cell": {"Ge": 5, "Se": 85, "Te": 10}, "structure": {"method": "A learned potential's quench, last relaxed in r²SCAN+rVV10 by our DFT code.", "cubic_cell_side_angstrom": 14.664, "positions_angstrom": {"Ge": [[6.25, 6.74, 2.17], [10.4, 0.38, 7.17], [6.88, 8.29, 12.65], [3.02, 14.12, 9.37], [4.96, 6.21, 7.82]], "Se": [[4.61, 5.58, 10.13], [5.2, 14.52, 4.33], [9.19, 8.79, 1.56], [6.78, 11.41, 1.7], [0.73, 9.4, 4.26], [5.18, 2.34, 12.33], [1.02, 1.9, 5.95], [13.37, 4.72, 12.88], [9.55, 0.45, 3.59], [0.91, 3.12, 0.47], [5.55, 1.46, 7.94], [14.52, 1.91, 8.03], [1.16, 7.31, 8.68], [3.32, 13.32, 3.61], [10.2, 6.94, 0.55], [1.77, 12.85, 5.35], [3.64, 13.75, 11.64], [13.24, 14.14, 11.97], [11.4, 4.1, 14.01], [7.12, 6.1, 7.07], [3.2, 4.91, 6.75], [4.16, 12.6, 7.97], [0.93, 2.28, 11.25], [8.74, 1.73, 13.39], [3.36, 1.76, 8.83], [11.44, 6.93, 8.59], [6.96, 11.84, 4.09], [1.59, 1.63, 13.33], [1.55, 6.55, 6.47], [9.77, 2.77, 11.55], [11.82, 2.95, 1.38], [7.12, 4.93, 0.85], [12.35, 13.68, 7.08], [2.45, 8.6, 2.84], [5.72, 0.23, 11.55], [2.78, 6.25, 3.04], [8.37, 6.17, 13.91], [12.62, 10.47, 0.77], [0.81, 13.08, 14.61], [4.9, 7.17, 13.42], [11.51, 12.25, 1.91], [11.14, 8.06, 4.87], [13.39, 7.6, 2.19], [12.27, 10.61, 13.15], [7.05, 10.46, 13.17], [9.69, 14.25, 13.48], [13.25, 1.58, 11.0], [7.8, 1.92, 3.14], [2.72, 9.55, 12.37], [8.6, 3.94, 4.1], [6.82, 13.51, 0.75], [4.91, 5.97, 4.01], [10.34, 11.37, 3.78], [13.8, 1.74, 4.55], [5.07, 8.3, 0.8], [0.22, 14.42, 1.75], [8.11, 9.55, 7.32], [0.93, 11.21, 9.4], [6.83, 5.3, 10.81], [5.1, 10.82, 5.03], [0.7, 10.52, 11.65], [0.7, 13.54, 9.22], [4.36, 8.54, 7.57], [8.02, 7.81, 3.36], [7.76, 7.47, 10.61], [13.44, 7.07, 12.98], [7.7, 11.78, 7.87], [11.06, 2.61, 6.69], [6.16, 8.78, 6.03], [1.85, 1.51, 1.86], [4.53, 14.33, 0.5], [8.94, 3.62, 6.43], [9.32, 14.62, 9.27], [9.35, 10.53, 10.98], [1.96, 11.21, 0.91], [4.18, 2.01, 4.45], [3.67, 11.0, 14.01], [8.43, 2.09, 9.75], [8.76, 14.29, 5.64], [10.74, 10.68, 8.88], [13.98, 5.59, 3.33], [5.58, 2.91, 6.14], [1.9, 10.58, 5.96], [0.86, 5.32, 9.9], [10.61, 9.13, 12.28]], "Te": [[12.54, 6.5, 6.28], [11.64, 4.52, 3.36], [0.33, 7.7, 0.22], [12.09, 14.58, 14.2], [5.27, 2.03, 0.27], [11.86, 10.46, 5.57], [5.91, 11.8, 9.69], [12.67, 9.13, 9.13], [13.57, 4.21, 8.66], [12.93, 14.01, 4.63]]}}, "density": {"method": "The volume that VASP's r²SCAN+rVV10 gave after the learned potential's quench.", "known_error": "It was about 4% under the measured density in 32 chalcogenide glasses and films.", "g_per_cm3": 4.4}, "thermal_conductivity": {"method": "Calculated by the harmonic theory of Allen and Feldman, in r²SCAN+rVV10 without spin, by our plane-wave PAW DFT code. That relaxed the cell's atoms again at its volume, to 0.003 eV/Å, and found its force constants by perturbation theory, at 300 eV and Γ. They were interpolated to 4×4×4 wavevectors, with the long-ranged forces of the Born charges. A mode's diffusivity sums its couplings to the others by the heat flux, and we gave that sum's delta function a Gaussian's standard deviation of 0.33 meV, which is four spacings of the lower half of the modes. The modes have Bose–Einstein statistics, and the structure is frozen at every temperature. Anharmonicity, the long free paths of sound waves, any electrons' heat and a film's interfaces are left out.", "known_error": "It usually reads low, and it failed its check on changes. For about 35 chalcogenide glasses and films at room temperature, it gave a median of about 0.75 of the measured value, and 0.6 to 1.15 for eight in ten. Most bulk selenides read about 0.7, as did Ge₂Sb₂Te₅, the best-measured film, while one laboratory's films and two Te-rich glasses mostly read high. It followed the changes among bulk Ge–Ga–Se glasses, but among like tellurides it did worse than assuming none. Other temperatures are unchecked, and many such glasses soften or crystallise below 600 K.", "at_300_k_w_per_m_k": 0.118, "along_x_y_and_z_at_300_k_w_per_m_k": [0.11, 0.106, 0.138], "by_temperature_w_per_m_k": {"100 K": 0.111, "150 K": 0.115, "200 K": 0.117, "250 K": 0.118, "300 K": 0.118, "400 K": 0.118, "500 K": 0.119, "600 K": 0.119}}, "dielectric_response": {"method": "Perturbation theory in r²SCAN+rVV10 by our DFT code, on one shifted k-point, with the ions' part from the harmonic modes at Γ. One soft mode can dominate that part in a cell.", "known_error": "These weren't checked against measurements, and defect levels in a quenched cell's gap can inflate them. In 99 chalcogenide cells the electronic constant was a median 6% above that of a method in VASP, and the static one 9%.", "electronic_dielectric_constant": 7.91, "static_dielectric_constant": 10.3, "mean_born_charges_e": {"Ge": 2.33, "Se": -0.22, "Te": 0.71}}, "run_times": ["r²SCAN+rVV10 relaxation, perturbation theory with a field and Allen–Feldman sums in our DFT code (100 atoms): 1,125 s on 16 vCPUs (AMD EPYC)."]}